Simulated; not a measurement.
{"formula": "LaYAu4", "space_group": "C2/m", "property": "electric field gradients and quadrupole couplings", "method": {"name": "r²SCAN", "program": "dft", "known_error": "These runs use's own PAW data, which differ from the ground state's."}, "notes": ["The gradients are for atoms at rest. Vzz is the tensor's principal value of largest size. A coupling is the size of eQVzz/h, for the isotope's tabulated quadrupole moment Q (Stone, IAEA, INDC(NDS)-0833, 2021). A site's number counts its element's sites in the structure's order.", "Spin–orbit coupling is left out, which can move the gradients at and beside Au. In our tests it moved some heavy elements' by next to nothing, and Bi's in Bi₂Se₃ by over half."], "caution": "Some of these results are doubtful; see the notes after them.", "structure": {"cell": {"a": 9.552, "b": 3.898, "c": 7.721, "beta": 108.36}, "sites": [["La", "2a", 0, 0, 0], ["Y", "2c", 0, 0, 0.5], ["Au", "4i", 0.3338, 0, 0.6678], ["Au", "4i", 0.3428, 0, 0.2087]], "relaxed_in": "r²SCAN", "starting_structure": "a calculated one from the Alexandria database"}, "values": {"sites": {"La": {"Vzz_1e21_V_per_m2": -3.79, "asymmetry": 0.93, "isotope": "139La", "quadrupole_coupling_size_MHz": 18.9, "highest_NQR_line_MHz": 3.66}, "Y": {"Vzz_1e21_V_per_m2": 1.61, "asymmetry": 0.63}, "Au1": {"Vzz_1e21_V_per_m2": -13.8, "asymmetry": 0.33, "Vzz_axis": "along a", "isotope": "197Au", "quadrupole_coupling_size_MHz": 182, "highest_NQR_line_MHz": 92.6}, "Au2": {"Vzz_1e21_V_per_m2": -19.1, "asymmetry": 0.8, "Vzz_axis": "along a", "isotope": "197Au", "quadrupole_coupling_size_MHz": 252, "highest_NQR_line_MHz": 139}}}, "ground_state": {"method": "r²SCAN", "program": "dft", "energy_above_hull_meV_per_atom": 40, "magnetic_order": "none"}, "notes_on_the_results": {"notes": ["By Löwdin's projections in the DFT code, Au1's d orbitals hold 9.65 electrons, and dxy + dx²−y² − (dxz + dyz)/2 − dz² is +0.02, with z along the axis of Vzz; Au2's d orbitals hold 9.64 electrons, and dxy + dx²−y² − (dxz + dyz)/2 − dz² is +0.02, with z along the axis of Vzz. These counts move charge from anions to cations, so they compare only between sites with like neighbours, and to about 0.03 electron. A positive imbalance makes Vzz more positive, but uneven p orbitals, which aren't counted, often outweigh it.", "The gradient at Au1 and Au2 is less sure than the known error says. Those of linear gold(I) were 11 to 38% too small, and those of square-planar gold(III) up to 1.9 mm/s off, most of all where the measured one is near zero.", "At La and Y, a coarser mesh of k-points may change the gradient by up to a quarter, or by 0.04 × 10²¹ V/m² where it is small.", "Where the asymmetry is near 1, Vzz's sign and axis say little."]}, "run_times": {"this_property": ["r²SCAN single point with electric field gradients (6 atoms, 3,240 k-points): 41 s on 16 vCPUs (Intel Xeon).", "r²SCAN single point with electric field gradients on a coarser k-mesh as a check (6 atoms, 1,512 k-points): 2.4 min on 4 vCPUs (Intel Xeon).", "r²SCAN single point (6 atoms, 768 k-points): 15 s on 16 vCPUs (AMD EPYC).", "Together these used 24 vCPU-minutes."]}}